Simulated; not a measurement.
{"formula": "CdZnCl4", "space_group": "C2/m", "property": "relaxed structure and formation energy", "method": {"name": "r²SCAN+rVV10", "program": "dft", "known_error": "On layered crystals in our tests, it missed measured formation enthalpies by 0.08 eV per atom and volumes by 1.9% on average. Its competing phases and elements may have used any of our builds. Put on one zero, their energies agreed within 0.13 meV per atom in nine of ten, but about one magnetic run in fifty ended in another state."}, "notes": ["The hull is built from a list of measured and predicted phases of these elements, in the same method. Most of those were relaxed by a learned potential and then loosely by DFT, which in a few left the potential's cell as it was.", "A label such as Cl1 counts that element's sites, in the structure's order.", "The formation energy is relative to hcp Cd, hcp Zn and Cl₂ molecules.", "Our list of phases has no other structure of this formula, so none was compared.", "The gap of a halide in r²SCAN+rVV10 is typically 25 to 35% too narrow, by our tests."], "structure": {"cell": {"a": 13.22, "b": 3.674, "c": 6.416, "beta": 118.45}, "sites": [["Cd", "2a", 0, 0, 0], ["Zn", "2d", 0, 0.5, 0.5], ["Cl", "4i", 0.119, 0, 0.7688], ["Cl", "4i", 0.3787, 0, 0.6928]], "relaxed_in": "r²SCAN+rVV10", "before_relaxation": {"source": "a calculated one from the Alexandria database", "space_group": "C2/m", "cell": {"a": 15.286, "b": 3.698, "c": 6.564, "beta": 114.96}, "sites": [["Cd", "2a", 0, 0, 0], ["Zn", "2d", 0, 0.5, 0.5], ["Cl", "4i", 0.1, 0, 0.7497], ["Cl", "4i", 0.3959, 0, 0.7114]]}}, "values": {"formation_energy_eV_per_atom": -1.404, "energy_above_hull_meV_per_atom": 22, "cohesive_energy_eV_per_atom": 2.78, "band_gap_eV": 4.43, "gap_is_direct": false, "least_direct_gap_eV": 4.51, "density_g_per_cm3": 3.87, "volume_Å3_per_atom": 22.83, "magnetic_order": "none", "dimensions_of_bonding": 2, "is_polar": false, "nearest_neighbours_Å": {"Zn–Cl": 2.45, "Cd–Cl": 2.61}, "neighbours": {"Cd": "6 Cl (4 at 2.61 and 2 at 2.63 Å) [CdCl₆ octahedron, angles 84 to 96°]", "Zn": "6 Cl (2 at 2.45 and 4 at 2.50 Å) [ZnCl₆ octahedron, angles 85 to 95°]", "Cl1": "2 Zn at 2.50 Å and 1 Cd at 2.63 Å", "Cl2": "1 Zn at 2.45 Å and 2 Cd at 2.61 Å"}, "shortest_distances_of_other_pairs_Å": {"Cd–Cd": 3.67, "Zn–Zn": 3.67, "Cd–Zn": 3.7}, "lowest_mixture_of_other_formulas": [{"formula": "CdCl2", "space_group": "R-3m", "share_of_atoms": 0.5, "formation_energy_eV_per_atom": -1.429, "structure_is_from": "the Materials Project"}, {"formula": "ZnCl2", "space_group": "P4_2/nmc", "share_of_atoms": 0.5, "formation_energy_eV_per_atom": -1.424, "structure_is_from": "the Materials Project"}], "energy_above_that_mixture_meV_per_atom": 22}, "notes_on_the_results": {"notes": ["DFT reaches this structure both by itself and after a learned potential has taken the relaxation's first steps. No distortion of lower symmetry was looked for, except any that an order of spins or orbitals brings, so the crystal may be unstable against one.", "Through its 6 Cl, Cd shares edges with 2 Cd and 4 Zn. Through its 6 Cl, Zn shares edges with 4 Cd and 2 Zn.", "The strongest bonds, judged by their lengths, form layers, and the shortest contact between those is Cl–Cl at 3.61 Å.", "No moments survive from a start with parallel spins.", "The band gap is indirect, from the zone-boundary point k = (1, 0, 0) to Γ. The least direct gap lies at Γ. Here k is in the reciprocal axes of the conventional cell."]}, "run_times": {"relaxation_and_ground_state": ["The learned potential PET-MAD, first guess at the structure, which DFT may not use (6 atoms): 13 s on 4 vCPUs (AMD EPYC).", "r²SCAN+rVV10 single point, 2 runs (6 atoms, spin-polarised): 9 s (60 k-points) and 12 s (48 k-points) on 4 vCPUs (Intel Xeon).", "r²SCAN+rVV10 relaxation, 4 runs (6 atoms): from 10 s (72 k-points, 3 steps) to 14 s (40 k-points, 7 steps) on 4 vCPUs (Intel Xeon), summing to 47 s.", "r²SCAN+rVV10 relaxation (6 atoms, 288 k-points, 2 steps): 7 s on 16 vCPUs (Intel Xeon).", "r²SCAN+rVV10 single point with band energies, 2 runs (6 atoms, 72 k-points): 8 s (bands at 48 k-points) and 12 s (bands at 112 k-points) on 4 vCPUs (Intel Xeon).", "Together these used 8.6 vCPU-minutes."]}}